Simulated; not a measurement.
{"formula": "CrB2", "space_group": "P6/mmm", "property": "relaxed structure and ground state", "method": {"name": "vdW-DF2", "program": "VASP 6.6.1", "in_general": "The crystal is relaxed with density functional theory in VASP, a plane-wave PAW code, using vdW-DF2, a nonlocal van der Waals functional, with spin. DFT starts from a learned potential's guess (PET-MAD or PET-OMat) where that lies near the starting structure, and from the starting structure too where the guess goes far. A few collinear magnetic orders are tried wherever a moment survives, and the relaxation keeps the starting symmetry unless such an order lowers it. All this is at 0 K, for perfectly ordered crystals, without zero-point energy, spin–orbit coupling or a Hubbard U. VASP gives the energies, forces and stresses, and our own optimiser moves the atoms and the cell, with the stress corrected for the finite cutoff.", "caveats": ["This functional's exchange is a GGA's, which makes a magnetic insulator's gap far too narrow, or closes it. In our test rev-vdW-DF2 gave NiCl₂ 1.0 eV, where HSE06 gave 4.2."]}, "notes": ["This functional's exchange is a GGA's, which makes a magnetic insulator's gap far too narrow, or closes it. In our test rev-vdW-DF2 gave NiCl₂ 1.0 eV, where HSE06 gave 4.2."], "caution": "Some of these results are doubtful; see the notes after them.", "structure": {"cell": {"a": 2.972, "c": 3.15}, "sites": [["Cr", "1a", 0, 0, 0], ["B", "2d", "1/3", "2/3", 0.5]], "relaxed_in": "vdW-DF2", "starting_structure": "a measured one from the Crystallography Open Database", "before_relaxation": {"space_group": "P6/mmm", "cell": {"a": 2.97, "c": 3.07}, "sites": [["Cr", "1a", 0, 0, 0], ["B", "2d", "1/3", "2/3", 0.5]]}}, "values": {"volume_Å3_per_atom": 8.03, "density_g_per_cm3": 5.07, "formation_energy_eV_per_atom": -0.206, "band_gap_eV": 0.0, "magnetic_order": "antiferromagnetic", "net_spin_moment_μB_per_formula_unit": 0.0, "largest_atomic_spin_moment_μB": 1.33}, "measured": ["Measured at an unlisted temperature: a = 2.970 Å and c = 3.070 Å (Post et al., Acta Metallurgica, 1954; COD 1510641). The relaxed volume is 2.7% larger."], "notes_on_the_results": {"notes": ["Relaxed CrB₂: space group P6/mmm, 3 atoms in the primitive cell, 8.03 Å³ per atom, 5.07 g/cm³", "Neighbours: Cr has 12 B at 2.33 Å and 6 Cr at 2.97 Å. B has 3 B at 1.72 Å and 6 Cr at 2.33 Å.", "Formation energy: −0.206 eV per atom, from antiferromagnetic bcc Cr (space group Im-3m) and α-rhombohedral B (space group R-3m).", "Magnetism: antiferromagnetic, with no net moment. Spins are opposed in 2/3 of the Cr–Cr pairs at 2.97 Å and in none at 3.15 Å. The spins form alternating (100) layers, 2.6 Å apart. The moments within atomic spheres, whose radii are about 0.4 of each atom's shortest bond and so grow with it, are Cr ±1.33 μB.", "This is the lowest state found from 13 collinear starts. On the structure relaxed from parallel spins, rougher runs with fewer k-points give the states these energies in meV per Cr, by the share of Cr–Cr pairs that are opposed: this order (2/3 at 2.98 Å, none at 3.13 Å and 2/3 at 5.16 Å), −51; 2/3 at 2.98 Å, none at 3.13 Å and 1/3 at 5.16 Å, −48; parallel, 0; 2/3 at 2.98 Å, all at 3.13 Å and 2/3 at 5.16 Å, +11.9. With each relaxed and with the full k-points, this state lies 54 meV per Cr below parallel spins. The list leaves out further states, from +19.1 up.", "By our own fit to the orders' energies, the couplings compete. So a non-collinear order, which this search leaves out, is likely to be lower.", "This order strains the crystal by up to 0.4%, which is averaged out in the structure above.", "Band gap (vdW-DF2): none, so it is a metal. The density of states at the Fermi level, averaged over about 0.1 eV, is 0.53 per eV per atom."]}, "run_times": {"this_calculation": ["VASP, vdW-DF2 single point, 19 runs: from 10 s (3 atoms, 1,210 k-points, light settings) to 1.8 min (12 atoms, 360 k-points, spin-polarised, light settings) on 16 vCPUs, summing to 14 min.", "The learned potential PET-OMat, finite-difference Hessian to precondition DFT's relaxation, 6 runs: from 7 s (6 atoms) to 11 s (3 atoms) on 4 vCPUs (Intel Xeon), summing to 52 s.", "VASP, vdW-DF2 relaxation, 6 runs (spin-polarised): from 94 s (6 atoms, 500 k-points, 3 steps) to 2.9 min (3 atoms, 5,508 k-points, 3 steps) on 16 vCPUs, summing to 14 min.", "VASP, vdW-DF2 single point with band energies (6 atoms, 972 k-points, bands at 394 k-points, spin-polarised): 2.2 min on 16 vCPUs (Intel Xeon).", "Together these used 8.2 vCPU-hours."]}}